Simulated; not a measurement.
{"formula": "Cs2TlBiO4", "space_group": "I-4", "property": "effective masses", "method": {"name": "r²SCAN without spin–orbit coupling or phonons, as the bare bands' conductivity masses, averaged over each edge's carriers at 300 K", "program": "The DFT code and BoltzTraP2 26.3.1", "known_error": "Without spin–orbit coupling, masses in compounds of Tl, Pb, Bi, Po or At can be far off, and in our tests on two lead chalcogenides were about four times the measured ones or more."}, "notes": ["A carrier's mass is the harmonic mean over directions.", "The distance to the next band is the least at one k-point, among the states within 0.1 eV of the edge.", "Spin–orbit coupling on its heavy atoms can change the masses markedly.", "Coordinates of k are in the reciprocal axes of the conventional cell.", "The remaining notes are on the crystal's structure and ground state.", "With spin–orbit coupling a gap in r²SCAN is usually too narrow, so it needn't be nearer the real one than the gap without."], "structure": {"cell": {"a": 6.587, "c": 8.702}, "sites": [["Cs", "2a", 0, 0, 0], ["Cs", "2c", 0, 0.5, 0.25], ["Tl", "2b", 0, 0, 0.5], ["Bi", "2d", 0, 0.5, 0.75], ["O", "8g", 0.1434, 0.249, 0.6231]], "relaxed_in": "r²SCAN", "starting_structure": "a calculated one from the Alexandria database"}, "values": {"electron_mass_mₑ": 1.1, "electron_masses_by_direction_mₑ": {"in the ab plane": 0.77, "along c": 4.4}, "electron_density_of_states_mass_mₑ": 1.9, "effective_density_of_conduction_states_at_300_K_per_cm3": 6.7e+19, "conduction_bottom_at": "zone-boundary point k = (0.5, 0.5, 0.5)", "distance_to_the_next_conduction_band_eV": 1.91, "hole_mass_mₑ": 1.1, "hole_masses_by_direction_mₑ": {"in the ab plane": 1.8, "along c": 0.65}, "hole_density_of_states_mass_mₑ": 1.2, "effective_density_of_valence_states_at_300_K_per_cm3": 3.4e+19, "valence_top_at": "zone-boundary point k = (0, 0, 1)", "distance_to_the_next_valence_band_eV": 1.88}, "ground_state": {"method": "r²SCAN", "program": "dft", "energy_above_hull_meV_per_atom": 74, "magnetic_order": "none"}, "notes_on_the_results": {"notes": ["The remaining notes are on the crystal's structure and ground state.", "At its size, the gap in r²SCAN is typically 20 to 40% too narrow, by our tests, and can be under half the real one."]}, "run_times": {"this_property": ["r²SCAN single point with band energies (8 atoms, 4×4×4 k-mesh, bands at 52 k-points): 22 s on 4 vCPUs (Intel Xeon).", "r²SCAN single point with band energies, 4 runs (8 atoms, 4×4×4 k-mesh): from 12 s (bands at 255 k-points) to 20 s (bands at 320 k-points) on 16 vCPUs (Intel Xeon), summing to 61 s.", "BoltzTraP2, band interpolation and Boltzmann transport (8 atoms, 2 bands, 525 irreducible k-points): 4 s on 4 vCPUs (AMD EPYC).", "Together these used 18 vCPU-minutes."]}}